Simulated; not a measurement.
{"material": "amorphous Si₀.₈Zr₀.₂O₁.₄₅N₀.₃₆ on 4H-SiC", "family": "amorphous insulators on GaN and silicon carbide", "design": {"channel": "4H-SiC", "host": "Si", "guest": "Zr", "share": 0.2, "nitrogen": 0.2}, "what": "one cell of amorphous Si₀.₈Zr₀.₂O₁.₄₅N₀.₃₆", "formula": "Zr8N14O59Si32", "method": "Quenched from the melt with the learned potential PET-MAD, which also gave the vibrations, and relaxed with its cell in r²SCAN (our DFT code). The gap with vibrations is from one snapshot, so its difference from the gap at rest is noisy. A gap is at Γ. It passes over one filled level for every 20 anions, and up to as many empty ones that are spread over fewer than ten atoms. The optical permittivity is from r²SCAN in VASP.", "check_against_measurements": {"summary": "Barriers for holes were compared with 18 photoemission values from three groups, mostly of simple oxides on GaN. A change of insulator within one group's values was 0.63 eV off, against 1.03 eV for predicting no change, but among the metal oxides alone it was hardly better than predicting no change. Barriers for electrons failed the same check (1.6 eV off, no better than no change), and oxynitrides, the interface's own dipole and the other properties are unchecked.", "properties": {"barrier for holes": {"bar": "missed, with an error in a change of 0.63 eV, where 0.5 was allowed and predicting no change gives 1.03", "least_change_taken_as_resolved": "0.65 eV"}}, "failed": {"barrier for electrons": "an error in a change of 1.63 eV, against a bar of 0.50 and 1.60 for predicting no change"}}, "known_limit": "Against 12 measured cases on GaN and SiC, ten of this method's conduction edges were within about 0.8 eV, as often high as low. MgO's was about 3 eV too low, and that of an oxide of Al and Ti 1.5 eV too high. So a change in the barrier for electrons between insulators was no better than predicting none.", "caveats": ["By our own rule, a cell is partly crystallised if its cations' strongest Bragg peak is over half a perfect crystal's. Glassy ones have 0.15 to 0.4 of it, and some lie between.", "The hybrid's gaps of these glasses can miss those of real films by about 2 eV either way. Silica's is 9.9 eV against a measured 8.9 (Afanas'ev and Stesmans, 2000), and MgO's barriers on GaN are 2.3 eV for holes and 0.1 for electrons, against a measured 1.2 and 2.8 (Supardan and colleagues, 2019)."], "quench_ps": 13.8, "partly_crystallised": false, "density_g_cm3": 3.087, "optical_permittivity_zz": 2.924, "gap_ev": {"r2scan": 3.651, "hse06": 4.632, "dielectric_dependent_pbe0": 6.234, "dielectric_dependent_pbe0_with_vibrations": 6.679}, "cations": {"Si": {"anions_around": 4.0, "median_bond_angstrom": 1.643}, "Zr": {"anions_around": 6.125, "median_bond_angstrom": 2.194}}, "largest_force_left_ev_angstrom": 0.019, "structure_from_learned_potential": {"lattice_angstrom": [[11.472, 0.0, 0.0], [0.0, 11.472, 0.0], [0.0, 0.0, 11.472]], "sites_fractional": [["Si", 0.8781, 0.5372, 0.6387], ["O", 0.4421, 0.0045, 0.8257], ["O", 0.849, 0.9381, 0.3617], ["O", 0.4878, 0.1786, 0.5229], ["O", 0.2651, 0.2411, 0.4944], ["Si", 0.1289, 0.0655, 0.9167], ["Si", 0.0418, 0.5212, 0.0448], ["O", 0.7622, 0.8338, 0.5217], ["O", 0.375, 0.6263, 0.6024], ["O", 0.9978, 0.8319, 0.6981], ["O", 0.1093, 0.5379, 0.3666], ["Si", 0.0366, 0.104, 0.6737], ["Zr", 0.4824, 0.3036, 0.0458], ["O", 0.6509, 0.8895, 0.9593], ["O", 0.2864, 0.845, 0.2853], ["N", 0.6913, 0.3039, 0.231], ["Zr", 0.497, 0.6741, 0.763], ["Zr", 0.226, 0.6995, 0.8902], ["O", 0.8711, 0.6424, 0.7291], ["Si", 0.279, 0.7428, 0.5848], ["O", 0.417, 0.2093, 0.1692], ["O", 0.6012, 0.4817, 0.3786], ["Si", 0.9428, 0.7434, 0.7933], ["Si", 0.3902, 0.8696, 0.3788], ["O", 0.6619, 0.543, 0.168], ["Zr", 0.0228, 0.3316, 0.7636], ["O", 0.9657, 0.6368, 0.0786], ["O", 0.3868, 0.5598, 0.3891], ["O", 0.3424, 0.8411, 0.5107], ["O", 0.4978, 0.7053, 0.1058], ["O", 0.8483, 0.0434, 0.9371], ["Si", 0.1174, 0.5674, 0.5024], ["Si", 0.8189, 0.7984, 0.3855], ["O", 0.4471, 0.4854, 0.1738], ["N", 0.8237, 0.0816, 0.1706], ["N", 0.8564, 0.2873, 0.083], ["Si", 0.1279, 0.2629, 0.4845], ["Si", 0.7368, 0.2065, 0.1258], ["O", 0.8848, 0.2526, 0.8562], ["Zr", 0.5917, 0.0469, 0.9103], ["O", 0.9719, 0.4378, 0.9462], ["N", 0.053, 0.2314, 0.6034], ["N", 0.642, 0.0714, 0.3404], ["Si", 0.708, 0.8027, 0.8655], ["Si", 0.2566, 0.4538, 0.9037], ["O", 0.0769, 0.1473, 0.8085], ["O", 0.2606, 0.1129, 0.9238], ["Si", 0.9553, 0.7621, 0.1513], ["Si", 0.5403, 0.5711, 0.1063], ["Si", 0.6512, 0.8566, 0.5999], ["Zr", 0.5393, 0.6324, 0.4426], ["O", 0.1688, 0.6965, 0.5113], ["Si", 0.688, 0.4446, 0.273], ["N", 0.6158, 0.1528, 0.0596], ["N", 0.4294, 0.009, 0.3654], ["Si", 0.8151, 0.5869, 0.4139], ["Si", 0.3431, 0.5207, 0.2644], ["Si", 0.4256, 0.8077, 0.0387], ["O", 0.4681, 0.206, 0.8959], ["Si", 0.8463, 0.3602, 0.9584], ["O", 0.1762, 0.3775, 0.8143], ["O", 0.6711, 0.8685, 0.7408], ["O", 0.1219, 0.9993, 0.6364], ["O", 0.8506, 0.7608, 0.2414], ["O", 0.7089, 0.6825, 0.3789], ["O", 0.8588, 0.1734, 0.3771], ["N", 0.317, 0.5507, 0.7994], ["O", 0.2039, 0.4788, 0.5773], ["O", 0.848, 0.8038, 0.8757], ["N", 0.0689, 0.3094, 0.3631], ["O", 0.0005, 0.5395, 0.5697], ["N", 0.8294, 0.4719, 0.3233], ["O", 0.5538, 0.5117, 0.7565], ["O", 0.4591, 0.9364, 0.0842], ["O", 0.3351, 0.1729, 0.7035], ["Si", 0.1263, 0.8851, 0.7234], ["N", 0.1763, 0.5476, 0.9865], ["O", 0.4121, 0.7652, 0.9021], ["Zr", 0.8908, 0.3087, 0.2711], ["Zr", 0.5055, 0.0664, 0.2042], ["O", 0.4937, 0.7746, 0.3578], ["O", 0.5787, 0.9702, 0.5569], ["O", 0.0882, 0.7741, 0.2029], ["O", 0.5677, 0.7354, 0.6016], ["O", 0.2786, 0.7889, 0.0625], ["O", 0.9109, 0.6924, 0.4326], ["O", 0.1319, 0.9345, 0.8597], ["O", 0.9007, 0.0768, 0.7045], ["O", 0.2622, 0.4056, 0.2629], ["O", 0.9393, 0.8828, 0.0772], ["O", 0.0486, 0.4368, 0.1665], ["Si", 0.3221, 0.4967, 0.6567], ["Si", 0.3776, 0.2408, 0.5856], ["O", 0.8878, 0.417, 0.7067], ["N", 0.2376, 0.7886, 0.7168], ["O", 0.3951, 0.3788, 0.6257], ["N", 0.6468, 0.6702, 0.8671], ["Si", 0.3703, 0.1249, 0.8323], ["O", 0.3355, 0.3691, 0.9796], ["Si", 0.7917, 0.0606, 0.3203], ["Si", 0.831, 0.1219, 0.8208], ["Si", 0.1256, 0.4221, 0.2866], ["Si", 0.2253, 0.7578, 0.1966], ["N", 0.7291, 0.4218, 0.9124], ["O", 0.6953, 0.1247, 0.7954], ["O", 0.0554, 0.7023, 0.8652], ["O", 0.2671, 0.6257, 0.2101], ["Si", 0.6367, 0.5204, 0.8751], ["O", 0.7746, 0.5421, 0.5449], ["O", 0.5316, 0.5057, 0.9806], ["Si", 0.541, 0.06, 0.4519], ["Si", 0.9129, 0.0204, 0.0634], ["O", 0.048, 0.0745, 0.0317]]}, "structure_after_r2scan": {"lattice_angstrom": [[11.823, 0.337, 0.178], [0.337, 11.28, -0.19], [0.178, -0.19, 11.182]], "sites_fractional": [["Si", 0.9081, 0.5611, 0.6346], ["O", 0.4515, 0.9966, 0.8036], ["O", 0.8432, 0.9425, 0.3742], ["O", 0.4894, 0.1768, 0.5212], ["O", 0.2716, 0.2399, 0.4858], ["Si", 0.1342, 0.0571, 0.9154], ["Si", 0.0485, 0.5188, 0.0497], ["O", 0.767, 0.8236, 0.53], ["O", 0.3797, 0.6266, 0.603], ["O", 0.973, 0.8441, 0.7255], ["O", 0.0906, 0.5132, 0.3867], ["Si", 0.0403, 0.0957, 0.6646], ["Zr", 0.4898, 0.2978, 0.0644], ["O", 0.638, 0.9077, 0.9747], ["O", 0.2764, 0.8525, 0.2977], ["N", 0.6434, 0.321, 0.1912], ["Zr", 0.4864, 0.672, 0.7668], ["Zr", 0.2072, 0.6998, 0.8924], ["O", 0.854, 0.6511, 0.7368], ["Si", 0.2808, 0.7415, 0.5754], ["O", 0.419, 0.1938, 0.1742], ["O", 0.6128, 0.4737, 0.3953], ["Si", 0.925, 0.7444, 0.8127], ["Si", 0.3877, 0.8695, 0.3795], ["O", 0.6381, 0.5648, 0.1876], ["Zr", 0.0485, 0.328, 0.7725], ["O", 0.9709, 0.6376, 0.0915], ["O", 0.3954, 0.5492, 0.3929], ["O", 0.3469, 0.8474, 0.5203], ["O", 0.4679, 0.6999, 0.0991], ["O", 0.8638, 0.0496, 0.9278], ["Si", 0.1242, 0.5822, 0.5063], ["Si", 0.8139, 0.7972, 0.3833], ["O", 0.4387, 0.4835, 0.1705], ["N", 0.8305, 0.0962, 0.1723], ["N", 0.8458, 0.293, 0.0769], ["Si", 0.1373, 0.2445, 0.4726], ["Si", 0.7282, 0.2135, 0.1151], ["O", 0.8934, 0.2633, 0.8445], ["Zr", 0.5967, 0.0531, 0.8812], ["O", 0.9852, 0.4307, 0.9512], ["N", 0.0675, 0.2196, 0.5968], ["N", 0.6424, 0.0701, 0.3337], ["Si", 0.6938, 0.807, 0.883], ["Si", 0.2685, 0.4506, 0.9099], ["O", 0.0817, 0.1344, 0.8041], ["O", 0.2619, 0.0978, 0.9191], ["Si", 0.9528, 0.7705, 0.158], ["Si", 0.5287, 0.5702, 0.1077], ["Si", 0.6536, 0.8539, 0.6081], ["Zr", 0.539, 0.629, 0.444], ["O", 0.1984, 0.6928, 0.474], ["Si", 0.6781, 0.4453, 0.2655], ["N", 0.6208, 0.144, 0.0488], ["N", 0.4393, 0.0018, 0.3627], ["Si", 0.8194, 0.576, 0.3988], ["Si", 0.3384, 0.5191, 0.2711], ["Si", 0.3937, 0.8065, 0.0405], ["O", 0.4639, 0.1928, 0.8991], ["Si", 0.854, 0.373, 0.9534], ["O", 0.1962, 0.3646, 0.823], ["O", 0.676, 0.8802, 0.7523], ["O", 0.114, 0.9755, 0.6278], ["O", 0.8328, 0.7813, 0.2294], ["O", 0.7097, 0.6765, 0.3843], ["O", 0.8439, 0.1838, 0.3809], ["N", 0.3199, 0.5503, 0.8052], ["O", 0.2017, 0.4928, 0.589], ["O", 0.828, 0.7949, 0.9075], ["N", 0.0789, 0.2824, 0.3452], ["O", 0.0171, 0.628, 0.5866], ["N", 0.8205, 0.4556, 0.3005], ["O", 0.5622, 0.5129, 0.7558], ["O", 0.429, 0.9323, 0.0886], ["O", 0.3331, 0.1726, 0.702], ["Si", 0.106, 0.8697, 0.7238], ["N", 0.1769, 0.5469, 0.991], ["O", 0.3828, 0.7711, 0.8985], ["Zr", 0.9057, 0.2893, 0.2605], ["Zr", 0.5127, 0.0496, 0.1924], ["O", 0.4847, 0.7633, 0.3492], ["O", 0.5851, 0.9681, 0.5559], ["O", 0.0745, 0.7819, 0.2266], ["O", 0.5701, 0.7381, 0.6098], ["O", 0.254, 0.7889, 0.0737], ["O", 0.9096, 0.6823, 0.3991], ["O", 0.1333, 0.9196, 0.8633], ["O", 0.9074, 0.0817, 0.6918], ["O", 0.2633, 0.4035, 0.2697], ["O", 0.9522, 0.8887, 0.076], ["O", 0.0566, 0.4295, 0.1673], ["Si", 0.3208, 0.5009, 0.6583], ["Si", 0.376, 0.239, 0.5828], ["O", 0.9632, 0.4425, 0.6881], ["N", 0.2108, 0.7639, 0.7062], ["O", 0.392, 0.3782, 0.6219], ["N", 0.6246, 0.6829, 0.8766], ["Si", 0.3718, 0.1161, 0.8282], ["O", 0.3504, 0.3738, 0.9881], ["Si", 0.7867, 0.0648, 0.3231], ["Si", 0.8401, 0.1327, 0.8134], ["Si", 0.1285, 0.4083, 0.2881], ["Si", 0.2098, 0.7628, 0.2153], ["N", 0.7624, 0.4594, 0.8928], ["O", 0.7087, 0.1426, 0.7899], ["O", 0.0404, 0.6951, 0.8711], ["O", 0.2536, 0.6268, 0.2302], ["Si", 0.6434, 0.5294, 0.8737], ["O", 0.8202, 0.5274, 0.5348], ["O", 0.5502, 0.4933, 0.9837], ["Si", 0.5443, 0.0547, 0.4478], ["Si", 0.9207, 0.0282, 0.0582], ["O", 0.0515, 0.0801, 0.0336]]}, "run_times": ["r²SCAN and HSE06 on the channel's crystal in our DFT code (8 atoms): 8 s on 16 vCPUs (Intel Xeon).", "melt, quench and vibrations of the glass with PET-MAD, 6 runs (113 atoms): 1,919 to 2,531 s each on 4 vCPUs (AMD EPYC).", "r²SCAN relaxation of the glass in our DFT code, 6 runs (113 atoms): 293 to 877 s each on 16 vCPUs (Intel Xeon).", "levels of the glass in our DFT code, once with HSE06 and twice with dielectric-dependent PBE0, 6 runs (113 atoms): 265 to 465 s each on 16 vCPUs (Intel Xeon).", "melt and quench of the insulator on the channel with PET-MAD, 10 runs (289 atoms): 827 to 1,871 s each on 16 vCPUs (AMD EPYC, Intel Xeon).", "r²SCAN relaxation of the stack in our DFT code, 10 runs (385 atoms): 157 to 227 s each on 16 vCPUs (AMD EPYC, Intel Xeon)."]}